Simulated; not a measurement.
{"formula": "CaNbO3", "space_group": "Imma", "property": "band gap", "method": {"name": "HSE06, without phonons or spin–orbit coupling", "program": "our DFT code", "known_error": "In our tests HSE06 closed several narrow gaps, of up to 0.3 eV, and an optical one of 0.75 eV. A zero can also be false where the real crystal has a lower symmetry."}, "notes": ["The calculation keeps the crystal's symmetry, so it could miss a gap that needs orbitals or charges to order, or atoms to pair."], "caution": "The crystal's structure or ground state is in some doubt; see the notes after the results.", "values": {"band_gap_eV": 0.0}, "structure": {"cell": {"a": 5.624, "b": 7.831, "c": 5.604}, "sites": [["Ca", "4e", 0, 0.25, 0.4807], ["Nb", "4a", 0, 0, 0], ["O", "4e", 0, 0.25, 0.9043], ["O", "8g", 0.25, 0.0526, 0.25]], "relaxed_in": "r²SCAN", "starting_structure": "a calculated one from the Open Quantum Materials Database"}, "ground_state": {"method": "r²SCAN", "program": "our DFT code", "energy_above_hull_meV_per_atom": 81, "band_gap_eV": 0.0, "magnetic_order": "none"}, "repeats": [{"of": "relaxation and ground state", "report": ["VASP relaxed CaNbO₃ again in r²SCAN, from our DFT code's structure but with its own starting spins, with VASP's own PAW files and energies of the elements. Our DFT code's values are in brackets.", "It has space group Imma, with a = 5.618 Å (5.624 Å), b = 7.836 Å (7.831 Å), c = 5.607 Å (5.604 Å), and no atom shifted by more than 0.004 Å within the cell.", "Formation energy: −3.052 eV per atom (−3.040).", "Volume: 12.34 Å³ per atom (12.34).", "Gap in HSE06: 0.00 eV (0.00).", "Gap in r²SCAN: 0.00 eV (0.00).", "Net moment: 0.28 μB per formula unit (0.00).", "Largest site moment: 0.14 μB (0.00).", "Magnetism: ferromagnetic, with a net moment of 0.28 μB per formula unit (μ₀M = 0.053 T). The pairs that O bridges at over 140° are Nb–O–Nb at 3.92 Å (149°) and 3.97 Å (156°). The moments within atomic spheres, whose radii are about 0.4 of each atom's shortest bond and so grow with it, are Nb 0.14 μB.", "This is the lowest state found from seven collinear starts."], "run_times": {"this_calculation": ["The learned potential PET-OMat, finite-difference Hessian to precondition DFT's relaxation, 3 runs (10 atoms): 12 to 16 s each on 4 vCPUs (AMD EPYC), summing to 42 s.", "Our DFT code, HSE06 single point with band energies (10 atoms, 3×3×3 k-mesh, bands at 3 k-points): 11 s on 16 vCPUs (Intel Xeon)."]}}], "notes_on_the_results": {"notes": ["The remaining notes are on the crystal's structure and ground state.", "Another structure of this formula, one from the Materials Project in space group Pnma, lies 19 meV per atom below the crystal."]}, "run_times": {"this_property": ["Our DFT code, HSE06 single point with band energies (10 atoms, 5×5×5 k-mesh, bands at 7 k-points): 27 s on 16 vCPUs (Intel Xeon).", "Our DFT code, HSE06 single point (10 atoms, 5×5×5 k-mesh): 20 s on 16 vCPUs (Intel Xeon).", "Together these used 13 vCPU-minutes."]}}